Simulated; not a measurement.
{"formula": "Cs2Al2As2O7", "space_group": "Imm2", "property": "surface energy and band edges", "of": {"face": "(1 1 0)", "terminations": ["half a plane of CsO2, with As at 1.00 Å beneath it as cut", "half a plane of CsO2, with As at 1.00 Å beneath it as cut"]}, "method": {"name": "r²SCAN on a slab", "program": "dft"}, "notes": ["The cut leaves half of one plane on each side, and a face that ends in a whole plane can have very different values.", "The cut breaks 17.7 Cs–O (3.14 to 3.94 Å), 3.9 As–O (1.77 Å) and 3.9 Cs–As (3.96 Å) bonds per nm², for the two new faces together.", "The slab's two sides end in the same planes, but their atoms may lie differently, so its energy and stress are their means, and any pair of numbers has one for each.", "The slab is bare and stoichiometric. A learned potential (PET-OMat) chose its cut and starting positions, from which r²SCAN relaxed it, with its middle held.", "The remaining notes are on the crystal's structure and ground state.", "The gap in r²SCAN is typically 20 to 30% too narrow, by our tests."], "caution": "Some of these results are doubtful; see the notes after them.", "values": {"mean_surface_energy_J_per_m2": null, "ionisation_energy_eV": null, "electron_affinity_eV": null}, "structure": {"cell": {"a": 5.485, "b": 10.058, "c": 8.894}, "sites": [["Cs", "2a", 0, 0, 0], ["Cs", "2b", 0, 0.5, 0.1463], ["Al", "4d", 0, 0.162, 0.406], ["As", "4d", 0, 0.2984, 0.7269], ["O", "2a", 0, 0, 0.3429], ["O", "4d", 0, 0.1608, 0.6049], ["O", "8e", 0.2433, 0.2464, 0.8437]], "relaxed_in": "r²SCAN", "starting_structure": "a calculated one from the Materials Project", "slab": {"atoms": 78, "thickness_A": 14.4, "surface_cell": {"a": 7.25, "b": 14.5, "gamma": 75.7}}}, "ground_state": {"method": "r²SCAN", "program": "dft", "energy_above_hull_meV_per_atom": 0, "magnetic_order": "none"}, "notes_on_the_results": {"notes": ["More than 3.5 Å below the face, neighbouring atoms move 0.5 Å against each other as the slab relaxes, so it may no longer be a piece of this crystal. So its figures are unreliable, and none is given as a value."], "on_the_method": {"known_error": "None applies, since it gives no value."}}, "run_times": {"this_property": ["The learned potential PET-OMat, first guess at the structure, which DFT may not use (13 atoms): 15 s on 4 vCPUs (AMD EPYC).", "The learned potential PET-OMat, screening and relaxations of candidate slabs, 3 runs (at most 128 atoms): from 2.8 min (1 face) to 19 min (12 faces) on 16 vCPUs (AMD EPYC), summing to 27 min.", "r²SCAN single point, 35 runs: from 13 s (52 atoms, 6 k-points, cell with vacuum) to 9.1 min (130 atoms, 32 k-points, cell with vacuum) on 16 vCPUs (AMD EPYC), summing to 53 min.", "r²SCAN single point, 8 runs: from 10 s (13 atoms, 4×4×4 k-mesh) to 34 s (26 atoms, 40 k-points) on 4 vCPUs (AMD EPYC), summing to 3.3 min.", "r²SCAN relaxation in a fixed cell, 14 runs (cell with vacuum): from 26 s (52 atoms, 6 k-points, 5 steps) to 4.6 min (78 atoms, 20 k-points, 9 steps) on 16 vCPUs (AMD EPYC), summing to 24 min.", "r²SCAN single point with band energies, 6 runs (cell with vacuum): from 55 s (52 atoms, 12 k-points, bands at 22 k-points) to 5.3 min (78 atoms, 48 k-points, bands at 17 k-points) on 16 vCPUs (AMD EPYC), summing to 20 min.", "r²SCAN single point with band energies (13 atoms, 32 k-points, bands at 1 k-point): 10 s on 4 vCPUs (AMD EPYC).", "HSE06 single point with band energies (13 atoms, 32 k-points, bands at 2 k-points): 51 s on 16 vCPUs (Intel Xeon).", "HSE06 single point, 6 runs (cell with vacuum): from 65 s (39 atoms, 6 k-points) to 2.8 min (78 atoms, 4 k-points) on 16 vCPUs (AMD EPYC), summing to 13 min.", "Together these used 37 vCPU-hours.", "These runs were for 9 cuts of its faces together."]}}